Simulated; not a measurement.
{"material": "amorphous B₀.₉Y₀.₁O₁.₅ on GaN", "family": "amorphous insulators on GaN and silicon carbide", "design": {"channel": "GaN", "host": "B", "guest": "Y", "share": 0.1, "nitrogen": 0}, "what": "one periodic stack of amorphous B₀.₉Y₀.₁O₁.₅ and GaN(0001), with two interfaces", "formula": "Ga120Y5B47H18N120O87", "method": "Quenched from the melt with the learned potential PET-MAD, and partly relaxed in r²SCAN with the channel's inner planes held. The barriers use this stack's line-up, HSE06 edges for the channel, and dielectric-dependent PBE0 edges for the vibrating glass. The channel is two mirrored halves, whose backs are capped with hydrogen and face each other across a gap.", "check_against_measurements": {"summary": "Barriers for holes were compared with 18 photoemission values from three groups, mostly of simple oxides on GaN. A change of insulator within one group's values was 0.63 eV off, against 1.03 eV for predicting no change, but among the metal oxides alone it was hardly better than predicting no change. Barriers for electrons failed the same check (1.6 eV off, no better than no change), and oxynitrides, the interface's own dipole and the other properties are unchecked.", "properties": {"barrier for holes": {"bar": "missed, with an error in a change of 0.63 eV, where 0.5 was allowed and predicting no change gives 1.03", "least_change_taken_as_resolved": "0.65 eV"}}, "failed": {"barrier for electrons": "an error in a change of 1.63 eV, against a bar of 0.50 and 1.60 for predicting no change"}}, "known_limit": "Against 12 measured cases on GaN and SiC, ten of this method's conduction edges were within about 0.8 eV, as often high as low. MgO's was about 3 eV too low, and that of an oxide of Al and Ti 1.5 eV too high. So a change in the barrier for electrons between insulators was no better than predicting none.", "caveats": ["By our own rule, a cell is partly crystallised if its cations' strongest Bragg peak is over half a perfect crystal's. Glassy ones have 0.15 to 0.4 of it, and some lie between.", "The hybrid's gaps of these glasses can miss those of real films by about 2 eV either way. Silica's is 9.9 eV against a measured 8.9 (Afanas'ev and Stesmans, 2000), and MgO's barriers on GaN are 2.3 eV for holes and 0.1 for electrons, against a measured 1.2 and 2.8 (Supardan and colleagues, 2019)."], "quench_ps": 13.8, "partly_crystallised": false, "strongest_bragg_peak_of_the_cations": 0.144, "barriers_ev": {"electrons": 3.484, "holes": 2.577}, "r2scan_gap_at_one_k_point_ev": 2.395, "largest_force_left_ev_angstrom": 0.311, "structure_from_learned_potential": {"lattice_angstrom": [[9.567, 5.524, 0.0], [-9.567, 5.524, 0.0], [0.0, 0.0, 47.618]], "sites_fractional": [["Ga", 0.9964, 0.495, 0.5891], ["Ga", 0.1667, 0.8262, 0.5905], ["Ga", 0.999, 0.9969, 0.5866], ["Ga", 0.1609, 0.3264, 0.5852], ["Ga", 0.3275, 0.6622, 0.5904], ["Ga", 0.3282, 0.1656, 0.587], ["Ga", 0.4977, 0.4962, 0.5902], ["Ga", 0.6497, 0.8165, 0.5899], ["Ga", 0.501, 0.0007, 0.5898], ["Ga", 0.6673, 0.3329, 0.5896], ["Ga", 0.8373, 0.6791, 0.5895], ["Ga", 0.8292, 0.1624, 0.5886], ["N", 0.1619, 0.6606, 0.5752], ["N", 0.3307, 0.9974, 0.5774], ["N", 0.1631, 0.1618, 0.5729], ["N", 0.3313, 0.4975, 0.5765], ["N", 0.4919, 0.8304, 0.5756], ["N", 0.4995, 0.3288, 0.5754], ["N", 0.664, 0.6605, 0.5756], ["N", 0.824, 0.9897, 0.5777], ["N", 0.6636, 0.1646, 0.5748], ["N", 0.8337, 0.5068, 0.5769], ["N", 0.0076, 0.8347, 0.5748], ["N", 0.9955, 0.3294, 0.5741], ["Ga", 0.166, 0.6658, 0.5348], ["Ga", 0.3329, 0.999, 0.5354], ["Ga", 0.1666, 0.1659, 0.5331], ["Ga", 0.3341, 0.5009, 0.535], ["Ga", 0.4987, 0.8331, 0.5349], ["Ga", 0.5008, 0.3331, 0.5347], ["Ga", 0.6666, 0.6656, 0.5349], ["Ga", 0.8313, 0.9986, 0.5352], ["Ga", 0.6658, 0.1665, 0.5346], ["Ga", 0.8335, 0.5013, 0.5354], ["Ga", 0.0015, 0.8328, 0.5344], ["Ga", 0.9989, 0.3333, 0.5339], ["N", 0.0, 0.5, 0.5212], ["N", 0.1667, 0.8333, 0.5212], ["N", 0.0, 0.0, 0.5212], ["N", 0.1667, 0.3333, 0.5212], ["N", 0.3333, 0.6667, 0.5212], ["N", 0.3333, 0.1667, 0.5212], ["N", 0.5, 0.5, 0.5212], ["N", 0.6667, 0.8333, 0.5212], ["N", 0.5, 0.0, 0.5212], ["N", 0.6667, 0.3333, 0.5212], ["N", 0.8333, 0.6667, 0.5212], ["N", 0.8333, 0.1667, 0.5212], ["Ga", 0.0, 0.5, 0.4801], ["Ga", 0.1667, 0.8333, 0.4801], ["Ga", 0.0, 0.0, 0.4801], ["Ga", 0.1667, 0.3333, 0.4801], ["Ga", 0.3333, 0.6667, 0.4801], ["Ga", 0.3333, 0.1667, 0.4801], ["Ga", 0.5, 0.5, 0.4801], ["Ga", 0.6667, 0.8333, 0.4801], ["Ga", 0.5, 0.0, 0.4801], ["Ga", 0.6667, 0.3333, 0.4801], ["Ga", 0.8333, 0.6667, 0.4801], ["Ga", 0.8333, 0.1667, 0.4801], ["N", 0.1667, 0.6667, 0.4667], ["N", 0.3333, 1.0, 0.4667], ["N", 0.1667, 0.1667, 0.4667], ["N", 0.3333, 0.5, 0.4667], ["N", 0.5, 0.8333, 0.4667], ["N", 0.5, 0.3333, 0.4667], ["N", 0.6667, 0.6667, 0.4667], ["N", 0.8333, 1.0, 0.4667], ["N", 0.6667, 0.1667, 0.4667], ["N", 0.8333, 0.5, 0.4667], ["N", 0.0, 0.8333, 0.4667], ["N", 1.0, 0.3333, 0.4667], ["Ga", 0.1667, 0.6667, 0.4256], ["Ga", 0.3333, 1.0, 0.4256], ["Ga", 0.1667, 0.1667, 0.4256], ["Ga", 0.3333, 0.5, 0.4256], ["Ga", 0.5, 0.8333, 0.4256], ["Ga", 0.5, 0.3333, 0.4256], ["Ga", 0.6667, 0.6667, 0.4256], ["Ga", 0.8333, 1.0, 0.4256], ["Ga", 0.6667, 0.1667, 0.4256], ["Ga", 0.8333, 0.5, 0.4256], ["Ga", 0.0, 0.8333, 0.4256], ["Ga", 1.0, 0.3333, 0.4256], ["N", 0.0, 0.5, 0.4122], ["N", 0.1667, 0.8333, 0.4122], ["N", 0.0, 0.0, 0.4122], ["N", 0.1667, 0.3333, 0.4122], ["N", 0.3333, 0.6667, 0.4122], ["N", 0.3333, 0.1667, 0.4122], ["N", 0.5, 0.5, 0.4122], ["N", 0.6667, 0.8333, 0.4122], ["N", 0.5, 0.0, 0.4122], ["N", 0.6667, 0.3333, 0.4122], ["N", 0.8333, 0.6667, 0.4122], ["N", 0.8333, 0.1667, 0.4122], ["Ga", 0.0, 0.5, 0.3711], ["Ga", 0.1667, 0.8333, 0.3711], ["Ga", 0.0, 0.0, 0.3711], ["Ga", 0.1667, 0.3333, 0.3711], ["Ga", 0.3333, 0.6667, 0.3711], ["Ga", 0.3333, 0.1667, 0.3711], ["Ga", 0.5, 0.5, 0.3711], ["Ga", 0.6667, 0.8333, 0.3711], ["Ga", 0.5, 0.0, 0.3711], ["Ga", 0.6667, 0.3333, 0.3711], ["Ga", 0.8333, 0.6667, 0.3711], ["Ga", 0.8333, 0.1667, 0.3711], ["N", 0.1667, 0.6667, 0.3576], ["N", 0.3333, 1.0, 0.3576], ["N", 0.1667, 0.1667, 0.3576], ["N", 0.3333, 0.5, 0.3576], ["N", 0.5, 0.8333, 0.3576], ["N", 0.5, 0.3333, 0.3576], ["N", 0.6667, 0.6667, 0.3576], ["N", 0.8333, 1.0, 0.3576], ["N", 0.6667, 0.1667, 0.3576], ["N", 0.8333, 0.5, 0.3576], ["N", 0.0, 0.8333, 0.3576], ["N", 1.0, 0.3333, 0.3576], ["H", 0.3333, 1.0, 0.3362], ["H", 0.1667, 0.1667, 0.3362], ["H", 0.3333, 0.5, 0.3362], ["H", 0.5, 0.8333, 0.3362], ["H", 0.6667, 0.6667, 0.3362], ["H", 0.6667, 0.1667, 0.3362], ["H", 0.8333, 0.5, 0.3362], ["H", 0.0, 0.8333, 0.3362], ["H", 1.0, 0.3333, 0.3362], ["Ga", 0.998, 0.4989, 0.0], ["Ga", 0.1782, 0.8349, 0.997], ["Ga", 0.9979, 0.9987, 0.0002], ["Ga", 0.1721, 0.3393, 0.9985], ["Ga", 0.3298, 0.66, 0.0047], ["Ga", 0.3287, 0.164, 0.9993], ["Ga", 0.5046, 0.5029, 0.9997], ["Ga", 0.6611, 0.8266, 0.0007], ["Ga", 0.5055, 0.0043, 0.0024], ["Ga", 0.6643, 0.3263, 0.9998], ["Ga", 0.8391, 0.6652, 0.0015], ["Ga", 0.8354, 0.1619, 0.0003], ["N", 0.1636, 0.666, 0.0141], ["N", 0.336, 0.0012, 0.0133], ["N", 0.1629, 0.1685, 0.0127], ["N", 0.3376, 0.4967, 0.0152], ["N", 0.4977, 0.8326, 0.0142], ["N", 0.4975, 0.3307, 0.0121], ["N", 0.6735, 0.6672, 0.0141], ["N", 0.8289, 0.9931, 0.0142], ["N", 0.6732, 0.1666, 0.0148], ["N", 0.8289, 0.494, 0.0137], ["N", 0.0097, 0.8365, 0.0122], ["N", 0.0015, 0.3333, 0.0122], ["Ga", 0.1653, 0.6673, 0.0547], ["Ga", 0.3328, 0.9997, 0.0543], ["Ga", 0.1662, 0.1675, 0.0539], ["Ga", 0.3338, 0.4983, 0.0553], ["Ga", 0.5005, 0.8338, 0.0551], ["Ga", 0.4995, 0.3329, 0.0538], ["Ga", 0.6675, 0.6667, 0.0547], ["Ga", 0.8327, 0.999, 0.0547], ["Ga", 0.6682, 0.1672, 0.0551], ["Ga", 0.8325, 0.4987, 0.0546], ["Ga", 0.0024, 0.8344, 0.0538], ["Ga", 0.0007, 0.3335, 0.0538], ["N", 0.0, 0.5, 0.068], ["N", 0.1667, 0.8333, 0.068], ["N", 0.0, 0.0, 0.068], ["N", 0.1667, 0.3333, 0.068], ["N", 0.3333, 0.6667, 0.068], ["N", 0.3333, 0.1667, 0.068], ["N", 0.5, 0.5, 0.068], ["N", 0.6667, 0.8333, 0.068], ["N", 0.5, 0.0, 0.068], ["N", 0.6667, 0.3333, 0.068], ["N", 0.8333, 0.6667, 0.068], ["N", 0.8333, 0.1667, 0.068], ["Ga", 0.0, 0.5, 0.1091], ["Ga", 0.1667, 0.8333, 0.1091], ["Ga", 0.0, 0.0, 0.1091], ["Ga", 0.1667, 0.3333, 0.1091], ["Ga", 0.3333, 0.6667, 0.1091], ["Ga", 0.3333, 0.1667, 0.1091], ["Ga", 0.5, 0.5, 0.1091], ["Ga", 0.6667, 0.8333, 0.1091], ["Ga", 0.5, 0.0, 0.1091], ["Ga", 0.6667, 0.3333, 0.1091], ["Ga", 0.8333, 0.6667, 0.1091], ["Ga", 0.8333, 0.1667, 0.1091], ["N", 0.1667, 0.6667, 0.1225], ["N", 0.3333, 1.0, 0.1225], ["N", 0.1667, 0.1667, 0.1225], ["N", 0.3333, 0.5, 0.1225], ["N", 0.5, 0.8333, 0.1225], ["N", 0.5, 0.3333, 0.1225], ["N", 0.6667, 0.6667, 0.1225], ["N", 0.8333, 1.0, 0.1225], ["N", 0.6667, 0.1667, 0.1225], ["N", 0.8333, 0.5, 0.1225], ["N", 0.0, 0.8333, 0.1225], ["N", 1.0, 0.3333, 0.1225], ["Ga", 0.1667, 0.6667, 0.1636], ["Ga", 0.3333, 1.0, 0.1636], ["Ga", 0.1667, 0.1667, 0.1636], ["Ga", 0.3333, 0.5, 0.1636], ["Ga", 0.5, 0.8333, 0.1636], ["Ga", 0.5, 0.3333, 0.1636], ["Ga", 0.6667, 0.6667, 0.1636], ["Ga", 0.8333, 1.0, 0.1636], ["Ga", 0.6667, 0.1667, 0.1636], ["Ga", 0.8333, 0.5, 0.1636], ["Ga", 0.0, 0.8333, 0.1636], ["Ga", 1.0, 0.3333, 0.1636], ["N", 0.0, 0.5, 0.1771], ["N", 0.1667, 0.8333, 0.1771], ["N", 0.0, 0.0, 0.1771], ["N", 0.1667, 0.3333, 0.1771], ["N", 0.3333, 0.6667, 0.1771], ["N", 0.3333, 0.1667, 0.1771], ["N", 0.5, 0.5, 0.1771], ["N", 0.6667, 0.8333, 0.1771], ["N", 0.5, 0.0, 0.1771], ["N", 0.6667, 0.3333, 0.1771], ["N", 0.8333, 0.6667, 0.1771], ["N", 0.8333, 0.1667, 0.1771], ["Ga", 0.0, 0.5, 0.2182], ["Ga", 0.1667, 0.8333, 0.2182], ["Ga", 0.0, 0.0, 0.2182], ["Ga", 0.1667, 0.3333, 0.2182], ["Ga", 0.3333, 0.6667, 0.2182], ["Ga", 0.3333, 0.1667, 0.2182], ["Ga", 0.5, 0.5, 0.2182], ["Ga", 0.6667, 0.8333, 0.2182], ["Ga", 0.5, 0.0, 0.2182], ["Ga", 0.6667, 0.3333, 0.2182], ["Ga", 0.8333, 0.6667, 0.2182], ["Ga", 0.8333, 0.1667, 0.2182], ["N", 0.1667, 0.6667, 0.2316], ["N", 0.3333, 1.0, 0.2316], ["N", 0.1667, 0.1667, 0.2316], ["N", 0.3333, 0.5, 0.2316], ["N", 0.5, 0.8333, 0.2316], ["N", 0.5, 0.3333, 0.2316], ["N", 0.6667, 0.6667, 0.2316], ["N", 0.8333, 1.0, 0.2316], ["N", 0.6667, 0.1667, 0.2316], ["N", 0.8333, 0.5, 0.2316], ["N", 0.0, 0.8333, 0.2316], ["N", 1.0, 0.3333, 0.2316], ["H", 0.3333, 1.0, 0.253], ["H", 0.1667, 0.1667, 0.253], ["H", 0.3333, 0.5, 0.253], ["H", 0.5, 0.8333, 0.253], ["H", 0.6667, 0.6667, 0.253], ["H", 0.6667, 0.1667, 0.253], ["H", 0.8333, 0.5, 0.253], ["H", 0.0, 0.8333, 0.253], ["H", 1.0, 0.3333, 0.253], ["O", 0.5341, 0.2371, 0.8839], ["B", 0.1753, 0.6754, 0.6984], ["O", 0.0492, 0.1693, 0.7566], ["B", 0.8276, 0.3177, 0.6288], ["O", 0.1507, 0.2006, 0.6648], ["B", 0.8682, 0.0367, 0.9504], ["O", 0.2501, 0.6304, 0.6276], ["B", 0.9777, 0.3803, 0.7549], ["O", 0.7034, 0.2425, 0.8165], ["O", 0.8876, 0.6734, 0.9634], ["O", 0.6775, 0.6533, 0.855], ["B", 0.1098, 0.1242, 0.8174], ["B", 0.3987, 0.8678, 0.7075], ["O", 0.5233, 0.836, 0.6587], ["B", 0.3482, 0.0668, 0.6979], ["B", 0.5963, 0.1532, 0.9501], ["B", 0.4493, 0.9844, 0.846], ["O", 0.3834, 0.8763, 0.8652], ["O", 0.3168, 0.6341, 0.9668], ["B", 0.8849, 0.2561, 0.7064], ["O", 0.5318, 0.0225, 0.9634], ["O", 0.9032, 0.8169, 0.7132], ["B", 0.9559, 0.8892, 0.6389], ["O", 0.3289, 0.9354, 0.699], ["B", 0.5283, 0.2978, 0.6867], ["B", 0.0057, 0.1993, 0.783], ["O", 0.3078, 0.7256, 0.7096], ["B", 0.4702, 0.5537, 0.6834], ["B", 0.1801, 0.1591, 0.69], ["O", 0.597, 0.1404, 0.9213], ["O", 0.2619, 0.1087, 0.9639], ["O", 0.2607, 0.3833, 0.7475], ["B", 0.3734, 0.4846, 0.7337], ["O", 0.3885, 0.0486, 0.8331], ["O", 0.5341, 0.7028, 0.6203], ["Y", 0.56, 0.7744, 0.8563], ["O", 0.6144, 0.7856, 0.9626], ["O", 0.8236, 0.1923, 0.6261], ["O", 0.9422, 0.977, 0.9619], ["O", 0.1548, 0.9482, 0.9265], ["B", 0.0342, 0.6275, 0.857], ["O", 0.9842, 0.0023, 0.8229], ["B", 0.6394, 0.0513, 0.6994], ["O", 0.2318, 0.1268, 0.8241], ["O", 0.3241, 0.5654, 0.9238], ["O", 0.5919, 0.8726, 0.9057], ["O", 0.5007, 0.9954, 0.6279], ["B", 0.1535, 0.2523, 0.7397], ["B", 0.8966, 0.4329, 0.886], ["B", 0.6974, 0.5465, 0.6831], ["O", 0.0612, 0.6331, 0.7153], ["O", 0.6953, 0.6576, 0.7372], ["B", 0.2598, 0.8175, 0.8808], ["O", 0.537, 0.9348, 0.7138], ["B", 0.9001, 0.7795, 0.6859], ["O", 0.1347, 0.279, 0.6227], ["Y", 0.907, 0.8174, 0.9268], ["O", 0.232, 0.8293, 0.9589], ["B", 0.9712, 0.6244, 0.9517], ["O", 0.132, 0.7536, 0.8691], ["O", 0.7387, 0.8777, 0.8176], ["O", 0.7561, 0.144, 0.7135], ["B", 0.067, 0.3338, 0.8871], ["O", 0.7144, 0.3356, 0.6268], ["O", 0.6911, 0.6886, 0.9269], ["O", 0.0459, 0.582, 0.8321], ["O", 0.9762, 0.5068, 0.7592], ["B", 0.8649, 0.1204, 0.8673], ["O", 0.9823, 0.3247, 0.7798], ["O", 0.8362, 0.639, 0.6792], ["O", 0.0166, 0.4249, 0.8884], ["O", 0.5858, 0.0185, 0.8413], ["B", 0.7284, 0.9497, 0.9028], ["O", 0.5373, 0.5374, 0.9623], ["O", 0.6451, 0.2781, 0.9625], ["O", 0.6564, 0.4122, 0.6912], ["B", 0.19, 0.6983, 0.6412], ["O", 0.478, 0.182, 0.7035], ["B", 0.7028, 0.1478, 0.8331], ["O", 0.1124, 0.233, 0.8043], ["Y", 0.1158, 0.4103, 0.6562], ["O", 0.9835, 0.1932, 0.8822], ["B", 0.2601, 0.0799, 0.9367], ["O", 0.8602, 0.7852, 0.6228], ["B", 0.6228, 0.7922, 0.8002], ["B", 0.4197, 0.3149, 0.639], ["B", 0.8665, 0.9887, 0.8095], ["B", 0.1739, 0.8259, 0.9317], ["O", 0.9391, 0.2969, 0.6809], ["B", 0.9841, 0.6024, 0.7392], ["B", 0.7206, 0.6019, 0.8367], ["O", 0.8718, 0.0813, 0.7908], ["O", 0.2026, 0.3833, 0.9604], ["B", 0.8344, 0.7147, 0.7329], ["O", 0.9097, 0.5479, 0.8728], ["O", 0.494, 0.4362, 0.6263], ["O", 0.4418, 0.2925, 0.6659], ["O", 0.1526, 0.6483, 0.6697], ["O", 0.3898, 0.4727, 0.7051], ["O", 0.902, 0.6564, 0.7466], ["O", 0.6078, 0.5968, 0.6795], ["B", 0.604, 0.6792, 0.7532], ["O", 0.3, 0.1954, 0.6264], ["O", 0.3601, 0.172, 0.9187], ["B", 0.1561, 0.1731, 0.6358], ["O", 0.2326, 0.0713, 0.6909], ["Y", 0.4375, 0.8176, 0.9387], ["O", 0.7633, 0.5515, 0.818], ["O", 0.4646, 0.5977, 0.749], ["O", 0.5005, 0.7275, 0.813], ["O", 0.6591, 0.7796, 0.7731], ["O", 0.4062, 0.5911, 0.6632], ["B", 0.6363, 0.2424, 0.9012], ["B", 0.3055, 0.5187, 0.8959], ["O", 0.6208, 0.0699, 0.6715], ["O", 0.9942, 0.5261, 0.9619], ["B", 0.3937, 0.1729, 0.8912], ["O", 0.8292, 0.1805, 0.8466], ["O", 0.2775, 0.8301, 0.9098], ["O", 0.8381, 0.1277, 0.9621], ["O", 0.9666, 0.8854, 0.6672], ["O", 0.3825, 0.608, 0.8764], ["Y", 0.8798, 0.4414, 0.8062], ["O", 0.2037, 0.381, 0.8913], ["O", 0.8345, 0.9902, 0.9224], ["O", 0.9695, 0.3352, 0.7288], ["O", 0.965, 0.4394, 0.6276], ["B", 0.3026, 0.0964, 0.8427], ["B", 0.6132, 0.6655, 0.9501], ["B", 0.489, 0.7123, 0.6462], ["O", 0.0347, 0.7011, 0.9271], ["B", 0.2746, 0.5148, 0.9509], ["O", 0.1575, 0.7885, 0.6293], ["O", 0.0468, 0.0235, 0.6261], ["O", 0.7759, 0.9813, 0.8749], ["B", 0.5509, 0.9697, 0.6513], ["O", 0.7739, 0.3325, 0.8972], ["O", 0.2932, 0.1153, 0.8711], ["O", 0.1511, 0.2098, 0.7126]]}, "structure_after_r2scan": {"lattice_angstrom": [[9.567, 5.524, 0.0], [-9.567, 5.524, 0.0], [0.0, 0.0, 47.618]], "sites_fractional": [["Ga", 0.9966, 0.4964, 0.5889], ["Ga", 0.1681, 0.8284, 0.5898], ["Ga", 0.0003, 0.9989, 0.586], ["Ga", 0.1618, 0.3281, 0.5869], ["Ga", 0.3278, 0.6638, 0.5913], ["Ga", 0.3298, 0.1673, 0.5872], ["Ga", 0.4993, 0.4971, 0.5906], ["Ga", 0.6523, 0.8217, 0.5903], ["Ga", 0.5016, 0.0034, 0.5899], ["Ga", 0.6685, 0.3344, 0.5897], ["Ga", 0.839, 0.6811, 0.5897], ["Ga", 0.8297, 0.1644, 0.5889], ["N", 0.1631, 0.6616, 0.5754], ["N", 0.3316, 0.9997, 0.577], ["N", 0.1651, 0.1655, 0.5733], ["N", 0.3327, 0.4995, 0.5774], ["N", 0.492, 0.832, 0.576], ["N", 0.5006, 0.3308, 0.5757], ["N", 0.6646, 0.663, 0.5763], ["N", 0.8259, 0.9926, 0.5777], ["N", 0.6651, 0.1666, 0.5748], ["N", 0.8344, 0.5085, 0.5768], ["N", 0.0083, 0.8364, 0.5745], ["N", 0.9972, 0.3307, 0.5745], ["Ga", 0.1662, 0.6658, 0.5348], ["Ga", 0.3332, 0.9995, 0.5353], ["Ga", 0.1669, 0.1669, 0.5333], ["Ga", 0.334, 0.501, 0.5355], ["Ga", 0.4983, 0.8332, 0.5352], ["Ga", 0.5011, 0.3334, 0.5348], ["Ga", 0.6665, 0.6659, 0.5351], ["Ga", 0.8311, 0.9989, 0.5352], ["Ga", 0.666, 0.1666, 0.5346], ["Ga", 0.8337, 0.5017, 0.5354], ["Ga", 0.0015, 0.8329, 0.5341], ["Ga", 0.9994, 0.3332, 0.5342], ["N", 0.0, 0.5, 0.5212], ["N", 0.1667, 0.8333, 0.5212], ["N", 0.0, 0.0, 0.5212], ["N", 0.1667, 0.3333, 0.5212], ["N", 0.3333, 0.6667, 0.5212], ["N", 0.3333, 0.1667, 0.5212], ["N", 0.5, 0.5, 0.5212], ["N", 0.6667, 0.8333, 0.5212], ["N", 0.5, 0.0, 0.5212], ["N", 0.6667, 0.3333, 0.5212], ["N", 0.8333, 0.6667, 0.5212], ["N", 0.8333, 0.1667, 0.5212], ["Ga", 0.0, 0.5, 0.4801], ["Ga", 0.1667, 0.8333, 0.4801], ["Ga", 0.0, 0.0, 0.4801], ["Ga", 0.1667, 0.3333, 0.4801], ["Ga", 0.3333, 0.6667, 0.4801], ["Ga", 0.3333, 0.1667, 0.4801], ["Ga", 0.5, 0.5, 0.4801], ["Ga", 0.6667, 0.8333, 0.4801], ["Ga", 0.5, 0.0, 0.4801], ["Ga", 0.6667, 0.3333, 0.4801], ["Ga", 0.8333, 0.6667, 0.4801], ["Ga", 0.8333, 0.1667, 0.4801], ["N", 0.1667, 0.6667, 0.4667], ["N", 0.3333, 1.0, 0.4667], ["N", 0.1667, 0.1667, 0.4667], ["N", 0.3333, 0.5, 0.4667], ["N", 0.5, 0.8333, 0.4667], ["N", 0.5, 0.3333, 0.4667], ["N", 0.6667, 0.6667, 0.4667], ["N", 0.8333, 1.0, 0.4667], ["N", 0.6667, 0.1667, 0.4667], ["N", 0.8333, 0.5, 0.4667], ["N", 0.0, 0.8333, 0.4667], ["N", 1.0, 0.3333, 0.4667], ["Ga", 0.1667, 0.6667, 0.4256], ["Ga", 0.3333, 1.0, 0.4256], ["Ga", 0.1667, 0.1667, 0.4256], ["Ga", 0.3333, 0.5, 0.4256], ["Ga", 0.5, 0.8333, 0.4256], ["Ga", 0.5, 0.3333, 0.4256], ["Ga", 0.6667, 0.6667, 0.4256], ["Ga", 0.8333, 1.0, 0.4256], ["Ga", 0.6667, 0.1667, 0.4256], ["Ga", 0.8333, 0.5, 0.4256], ["Ga", 0.0, 0.8333, 0.4256], ["Ga", 1.0, 0.3333, 0.4256], ["N", 0.0, 0.5, 0.4122], ["N", 0.1667, 0.8333, 0.4122], ["N", 0.0, 0.0, 0.4122], ["N", 0.1667, 0.3333, 0.4122], ["N", 0.3333, 0.6667, 0.4122], ["N", 0.3333, 0.1667, 0.4122], ["N", 0.5, 0.5, 0.4122], ["N", 0.6667, 0.8333, 0.4122], ["N", 0.5, 0.0, 0.4122], ["N", 0.6667, 0.3333, 0.4122], ["N", 0.8333, 0.6667, 0.4122], ["N", 0.8333, 0.1667, 0.4122], ["Ga", 0.0, 0.5, 0.3711], ["Ga", 0.1667, 0.8333, 0.3711], ["Ga", 0.0, 0.0, 0.3711], ["Ga", 0.1667, 0.3333, 0.3711], ["Ga", 0.3333, 0.6667, 0.3711], ["Ga", 0.3333, 0.1667, 0.3711], ["Ga", 0.5, 0.5, 0.3711], ["Ga", 0.6667, 0.8333, 0.3711], ["Ga", 0.5, 0.0, 0.3711], ["Ga", 0.6667, 0.3333, 0.3711], ["Ga", 0.8333, 0.6667, 0.3711], ["Ga", 0.8333, 0.1667, 0.3711], ["N", 0.1667, 0.6667, 0.3576], ["N", 0.3333, 1.0, 0.3576], ["N", 0.1667, 0.1667, 0.3576], ["N", 0.3333, 0.5, 0.3576], ["N", 0.5, 0.8333, 0.3576], ["N", 0.5, 0.3333, 0.3576], ["N", 0.6667, 0.6667, 0.3576], ["N", 0.8333, 1.0, 0.3576], ["N", 0.6667, 0.1667, 0.3576], ["N", 0.8333, 0.5, 0.3576], ["N", 0.0, 0.8333, 0.3576], ["N", 1.0, 0.3333, 0.3576], ["H", 0.3333, 1.0, 0.3362], ["H", 0.1667, 0.1667, 0.3362], ["H", 0.3333, 0.5, 0.3362], ["H", 0.5, 0.8333, 0.3362], ["H", 0.6667, 0.6667, 0.3362], ["H", 0.6667, 0.1667, 0.3362], ["H", 0.8333, 0.5, 0.3362], ["H", 0.0, 0.8333, 0.3362], ["H", 1.0, 0.3333, 0.3362], ["Ga", 0.9988, 0.5015, 1.0], ["Ga", 0.1797, 0.8384, 0.9973], ["Ga", 0.9993, 0.001, 0.9998], ["Ga", 0.1735, 0.3423, 0.998], ["Ga", 0.3304, 0.6622, 0.0044], ["Ga", 0.3286, 0.1661, 0.9999], ["Ga", 0.506, 0.505, 0.9996], ["Ga", 0.6623, 0.8286, 0.0005], ["Ga", 0.5067, 0.0068, 0.002], ["Ga", 0.665, 0.328, 0.9999], ["Ga", 0.8401, 0.6675, 0.0014], ["Ga", 0.8368, 0.1638, 1.0], ["N", 0.1648, 0.6684, 0.0141], ["N", 0.338, 0.0038, 0.0135], ["N", 0.1629, 0.1713, 0.0128], ["N", 0.3389, 0.4991, 0.0149], ["N", 0.4987, 0.8346, 0.0139], ["N", 0.4986, 0.3328, 0.0122], ["N", 0.6745, 0.6693, 0.014], ["N", 0.8302, 0.9949, 0.014], ["N", 0.6746, 0.1683, 0.0147], ["N", 0.8297, 0.4961, 0.0136], ["N", 0.0107, 0.8389, 0.0121], ["N", 0.0029, 0.3358, 0.0119], ["Ga", 0.1654, 0.6674, 0.0547], ["Ga", 0.3332, 0.9999, 0.0544], ["Ga", 0.1658, 0.1679, 0.054], ["Ga", 0.3338, 0.4985, 0.0551], ["Ga", 0.5005, 0.8342, 0.0549], ["Ga", 0.4996, 0.3333, 0.0538], ["Ga", 0.6677, 0.667, 0.0547], ["Ga", 0.8327, 0.9992, 0.0546], ["Ga", 0.6683, 0.1673, 0.055], ["Ga", 0.8325, 0.4989, 0.0545], ["Ga", 0.0025, 0.8349, 0.0538], ["Ga", 0.0008, 0.3338, 0.0537], ["N", 0.0, 0.5, 0.068], ["N", 0.1667, 0.8333, 0.068], ["N", 0.0, 0.0, 0.068], ["N", 0.1667, 0.3333, 0.068], ["N", 0.3333, 0.6667, 0.068], ["N", 0.3333, 0.1667, 0.068], ["N", 0.5, 0.5, 0.068], ["N", 0.6667, 0.8333, 0.068], ["N", 0.5, 0.0, 0.068], ["N", 0.6667, 0.3333, 0.068], ["N", 0.8333, 0.6667, 0.068], ["N", 0.8333, 0.1667, 0.068], ["Ga", 0.0, 0.5, 0.1091], ["Ga", 0.1667, 0.8333, 0.1091], ["Ga", 0.0, 0.0, 0.1091], ["Ga", 0.1667, 0.3333, 0.1091], ["Ga", 0.3333, 0.6667, 0.1091], ["Ga", 0.3333, 0.1667, 0.1091], ["Ga", 0.5, 0.5, 0.1091], ["Ga", 0.6667, 0.8333, 0.1091], ["Ga", 0.5, 0.0, 0.1091], ["Ga", 0.6667, 0.3333, 0.1091], ["Ga", 0.8333, 0.6667, 0.1091], ["Ga", 0.8333, 0.1667, 0.1091], ["N", 0.1667, 0.6667, 0.1225], ["N", 0.3333, 1.0, 0.1225], ["N", 0.1667, 0.1667, 0.1225], ["N", 0.3333, 0.5, 0.1225], ["N", 0.5, 0.8333, 0.1225], ["N", 0.5, 0.3333, 0.1225], ["N", 0.6667, 0.6667, 0.1225], ["N", 0.8333, 1.0, 0.1225], ["N", 0.6667, 0.1667, 0.1225], ["N", 0.8333, 0.5, 0.1225], ["N", 0.0, 0.8333, 0.1225], ["N", 1.0, 0.3333, 0.1225], ["Ga", 0.1667, 0.6667, 0.1636], ["Ga", 0.3333, 1.0, 0.1636], ["Ga", 0.1667, 0.1667, 0.1636], ["Ga", 0.3333, 0.5, 0.1636], ["Ga", 0.5, 0.8333, 0.1636], ["Ga", 0.5, 0.3333, 0.1636], ["Ga", 0.6667, 0.6667, 0.1636], ["Ga", 0.8333, 1.0, 0.1636], ["Ga", 0.6667, 0.1667, 0.1636], ["Ga", 0.8333, 0.5, 0.1636], ["Ga", 0.0, 0.8333, 0.1636], ["Ga", 1.0, 0.3333, 0.1636], ["N", 0.0, 0.5, 0.1771], ["N", 0.1667, 0.8333, 0.1771], ["N", 0.0, 0.0, 0.1771], ["N", 0.1667, 0.3333, 0.1771], ["N", 0.3333, 0.6667, 0.1771], ["N", 0.3333, 0.1667, 0.1771], ["N", 0.5, 0.5, 0.1771], ["N", 0.6667, 0.8333, 0.1771], ["N", 0.5, 0.0, 0.1771], ["N", 0.6667, 0.3333, 0.1771], ["N", 0.8333, 0.6667, 0.1771], ["N", 0.8333, 0.1667, 0.1771], ["Ga", 0.0, 0.5, 0.2182], ["Ga", 0.1667, 0.8333, 0.2182], ["Ga", 0.0, 0.0, 0.2182], ["Ga", 0.1667, 0.3333, 0.2182], ["Ga", 0.3333, 0.6667, 0.2182], ["Ga", 0.3333, 0.1667, 0.2182], ["Ga", 0.5, 0.5, 0.2182], ["Ga", 0.6667, 0.8333, 0.2182], ["Ga", 0.5, 0.0, 0.2182], ["Ga", 0.6667, 0.3333, 0.2182], ["Ga", 0.8333, 0.6667, 0.2182], ["Ga", 0.8333, 0.1667, 0.2182], ["N", 0.1667, 0.6667, 0.2316], ["N", 0.3333, 1.0, 0.2316], ["N", 0.1667, 0.1667, 0.2316], ["N", 0.3333, 0.5, 0.2316], ["N", 0.5, 0.8333, 0.2316], ["N", 0.5, 0.3333, 0.2316], ["N", 0.6667, 0.6667, 0.2316], ["N", 0.8333, 1.0, 0.2316], ["N", 0.6667, 0.1667, 0.2316], ["N", 0.8333, 0.5, 0.2316], ["N", 0.0, 0.8333, 0.2316], ["N", 1.0, 0.3333, 0.2316], ["H", 0.3333, 1.0, 0.253], ["H", 0.1667, 0.1667, 0.253], ["H", 0.3333, 0.5, 0.253], ["H", 0.5, 0.8333, 0.253], ["H", 0.6667, 0.6667, 0.253], ["H", 0.6667, 0.1667, 0.253], ["H", 0.8333, 0.5, 0.253], ["H", 0.0, 0.8333, 0.253], ["H", 1.0, 0.3333, 0.253], ["O", 0.5434, 0.265, 0.8869], ["B", 0.1714, 0.7076, 0.6968], ["O", 0.0692, 0.2391, 0.7478], ["B", 0.8271, 0.3202, 0.6293], ["O", 0.1477, 0.1783, 0.6654], ["B", 0.8731, 0.0432, 0.9496], ["O", 0.2497, 0.6308, 0.6289], ["B", 0.9782, 0.4275, 0.7528], ["O", 0.7078, 0.2798, 0.8161], ["O", 0.8882, 0.6773, 0.9632], ["O", 0.6749, 0.6982, 0.8511], ["B", 0.1246, 0.1814, 0.815], ["B", 0.3829, 0.9189, 0.7122], ["O", 0.5585, 0.8809, 0.6597], ["B", 0.3417, 0.1207, 0.7109], ["B", 0.6003, 0.1574, 0.9499], ["B", 0.4468, 0.0265, 0.8475], ["O", 0.3816, 0.9112, 0.8652], ["O", 0.3219, 0.6379, 0.9665], ["B", 0.8696, 0.2935, 0.7053], ["O", 0.5347, 0.0258, 0.963], ["O", 0.8954, 0.8406, 0.7094], ["B", 0.9714, 0.8919, 0.6382], ["O", 0.3049, 0.9844, 0.7144], ["B", 0.5311, 0.318, 0.6881], ["B", 0.0248, 0.2472, 0.7763], ["O", 0.308, 0.78, 0.7053], ["B", 0.5032, 0.5938, 0.6847], ["B", 0.1849, 0.2115, 0.6924], ["O", 0.6047, 0.1494, 0.9211], ["O", 0.254, 0.1063, 0.9652], ["O", 0.2551, 0.4719, 0.7414], ["B", 0.3892, 0.5567, 0.7325], ["O", 0.3839, 0.0915, 0.8357], ["O", 0.552, 0.7296, 0.6228], ["Y", 0.5559, 0.8166, 0.8555], ["O", 0.6181, 0.7887, 0.9623], ["O", 0.8223, 0.1939, 0.6265], ["O", 0.9417, 0.9786, 0.9615], ["O", 0.1578, 0.9553, 0.9265], ["B", 0.032, 0.6487, 0.8584], ["O", 0.995, 0.0675, 0.8221], ["B", 0.6249, 0.0932, 0.7005], ["O", 0.2412, 0.1894, 0.8269], ["O", 0.3298, 0.5723, 0.9231], ["O", 0.6012, 0.8881, 0.9061], ["O", 0.4996, 0.0118, 0.6279], ["B", 0.1609, 0.341, 0.7315], ["B", 0.9012, 0.449, 0.8862], ["B", 0.7148, 0.562, 0.6816], ["O", 0.0656, 0.6815, 0.7151], ["O", 0.6981, 0.7125, 0.7381], ["B", 0.2604, 0.8388, 0.8814], ["O", 0.5229, 0.984, 0.7159], ["B", 0.9157, 0.7917, 0.6847], ["O", 0.1395, 0.2836, 0.6249], ["Y", 0.9097, 0.8216, 0.9266], ["O", 0.2346, 0.8351, 0.9593], ["B", 0.9736, 0.6298, 0.9518], ["O", 0.1309, 0.7748, 0.8705], ["O", 0.7505, 0.9493, 0.8158], ["O", 0.7423, 0.1877, 0.7144], ["B", 0.0763, 0.3571, 0.8839], ["O", 0.7152, 0.3397, 0.6268], ["O", 0.6945, 0.6921, 0.9266], ["O", 0.0422, 0.6077, 0.8329], ["O", 0.9826, 0.5549, 0.7587], ["B", 0.8679, 0.1484, 0.8654], ["O", 0.9892, 0.3671, 0.7765], ["O", 0.8551, 0.6503, 0.6798], ["O", 0.0242, 0.4462, 0.8865], ["O", 0.5842, 0.0628, 0.843], ["B", 0.7368, 0.972, 0.9023], ["O", 0.5402, 0.5403, 0.9621], ["O", 0.6478, 0.2814, 0.9626], ["O", 0.665, 0.4261, 0.6891], ["B", 0.1896, 0.702, 0.6412], ["O", 0.4803, 0.2239, 0.7097], ["B", 0.704, 0.1853, 0.8335], ["O", 0.1348, 0.2778, 0.7964], ["Y", 0.1078, 0.413, 0.658], ["O", 0.9932, 0.2174, 0.8783], ["B", 0.2601, 0.0847, 0.9379], ["O", 0.8699, 0.7871, 0.6232], ["B", 0.6344, 0.8625, 0.7989], ["B", 0.422, 0.3203, 0.6398], ["B", 0.8816, 0.0475, 0.8061], ["B", 0.178, 0.833, 0.9322], ["O", 0.9181, 0.3164, 0.6792], ["B", 0.9868, 0.6488, 0.7386], ["B", 0.7208, 0.6433, 0.8342], ["O", 0.8959, 0.1222, 0.783], ["O", 0.2067, 0.3875, 0.9598], ["B", 0.832, 0.7543, 0.7317], ["O", 0.9093, 0.5658, 0.8746], ["O", 0.4942, 0.4434, 0.6275], ["O", 0.4385, 0.2932, 0.667], ["O", 0.1443, 0.6548, 0.6697], ["O", 0.4387, 0.5241, 0.7088], ["O", 0.899, 0.6964, 0.7458], ["O", 0.6324, 0.6195, 0.6772], ["B", 0.6115, 0.744, 0.7529], ["O", 0.3052, 0.2015, 0.6265], ["O", 0.3662, 0.1813, 0.9216], ["B", 0.1593, 0.1726, 0.6363], ["O", 0.2369, 0.1511, 0.7095], ["Y", 0.4417, 0.821, 0.9382], ["O", 0.7686, 0.5906, 0.817], ["O", 0.4706, 0.6696, 0.7488], ["O", 0.5109, 0.7957, 0.8113], ["O", 0.6712, 0.8477, 0.7719], ["O", 0.4371, 0.6391, 0.6671], ["B", 0.6447, 0.258, 0.9024], ["B", 0.3099, 0.5438, 0.8942], ["O", 0.6036, 0.1039, 0.6724], ["O", 0.9971, 0.5315, 0.962], ["B", 0.4033, 0.2043, 0.894], ["O", 0.8318, 0.2108, 0.8451], ["O", 0.2815, 0.8401, 0.9102], ["O", 0.8413, 0.1324, 0.9617], ["O", 0.9991, 0.8896, 0.6657], ["O", 0.3805, 0.6476, 0.8764], ["Y", 0.8824, 0.478, 0.8052], ["O", 0.2142, 0.4075, 0.887], ["O", 0.8449, 0.0039, 0.9211], ["O", 0.9582, 0.3867, 0.7259], ["O", 0.9655, 0.4414, 0.6273], ["B", 0.3077, 0.1511, 0.8453], ["B", 0.6169, 0.6684, 0.95], ["B", 0.5179, 0.7525, 0.6486], ["O", 0.0387, 0.7078, 0.9274], ["B", 0.2796, 0.5191, 0.9502], ["O", 0.1624, 0.7944, 0.6285], ["O", 0.0533, 0.0265, 0.6249], ["O", 0.7735, 0.0141, 0.8743], ["B", 0.5571, 0.0014, 0.6519], ["O", 0.7833, 0.3423, 0.8977], ["O", 0.3052, 0.1726, 0.8737], ["O", 0.1627, 0.3175, 0.7021]]}, "definitions": "The barrier for holes is the channel's valence edge less the insulator's, and that for electrons is the insulator's conduction edge less the channel's. By our own rule, the glass's valence edge passes over one filled level for every 20 anions, which in oxides usually puts it 0.2 to 0.7 eV under the highest, and with nitrogen can put it further. Its conduction edge passes over up to as many empty levels that are spread over fewer than ten atoms.", "run_times": ["r²SCAN and HSE06 on the channel's crystal (4 atoms): 11 s on 16 vCPUs (Intel Xeon).", "melt, quench and vibrations of the glass with PET-MAD, 6 runs (125 atoms): 1,963 to 2,619 s each on 4 vCPUs (AMD EPYC).", "r²SCAN relaxation of the glass in the DFT code, 6 runs (125 atoms): 328 to 1,206 s each on 16 vCPUs (Intel Xeon).", "levels of the glass in the DFT code, once with HSE06 and twice with dielectric-dependent PBE0, 6 runs (125 atoms): 418 to 707 s each on 16 vCPUs (Intel Xeon).", "melt and quench of the insulator on the channel with PET-MAD, 10 runs (307 atoms): 665 to 2,679 s each on 16 vCPUs (AMD EPYC, Intel Xeon).", "r²SCAN relaxation of the stack in the DFT code, 10 runs (397 atoms): 357 to 1,214 s each on 16 vCPUs (Intel Xeon)."]}